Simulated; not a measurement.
{"formula": "Mn4Pd3Au8", "space_group": "P4/mmm", "property": "relaxed structure and formation energy", "method": {"name": "r²SCAN", "program": "our DFT code", "known_error": "On magnetic metals in our tests, it missed measured formation enthalpies by 0.08 eV per atom and volumes by 2% on average. Its competing phases and elements may have used any of our builds. Put on one zero, their energies agreed within 0.13 meV per atom in nine of ten, but about one magnetic run in fifty ended in another state."}, "notes": ["A learned potential took the relaxation's first steps, and DFT finished it. No distortion of lower symmetry was looked for, except any that an order of spins or orbitals brings, so the crystal may be unstable against one.", "The values with spin–orbit coupling rest on a further run, with no atom moved and the spins started along c. All the others leave it out. In our tests on six compounds, our DFT code and VASP differed by 0.01 eV per atom on average in the coupling's effect on the formation energy.", "The hull is built from a list of measured and predicted phases of these elements, in the same method. Most of those were relaxed by a learned potential and then loosely by DFT, which in a few left the potential's cell as it was.", "In our tests the cohesive energies of 22 transition metals missed by 0.4 eV per atom on average, and a compound carries its elements' errors in proportion.", "The states at the Fermi level are averaged over about 0.1 eV.", "A label such as Mn1 counts that element's sites, in the structure's order.", "The formation energy is relative to antiferromagnetic δ-Mn (lower in r²SCAN than its usual form), fcc Pd (ferromagnetic in r²SCAN, unlike the real metal; the moments lower that metal by about 10 meV per Pd atom) and fcc Au.", "Our list of phases has no other structure of this formula, so none was compared.", "r²SCAN can give a metal moments that are too large, or that the real one lacks, and can choose the wrong order."], "caution": "Some of these results are doubtful; see the notes after them.", "values": {"formation_energy_eV_per_atom": -0.283, "energy_above_hull_meV_per_atom": 52, "cohesive_energy_eV_per_atom": 3.79, "band_gap_eV": 0.0, "states_at_fermi_level_per_eV_per_atom": 0.31, "unenhanced_sommerfeld_coefficient_mJ_per_K2_per_mol_of_atoms": 0.74, "density_g_per_cm3": 13.83, "volume_Å3_per_atom": 16.92, "magnetic_order": "ferromagnetic", "kind_of_order_is_decided_in_this_method": false, "net_moment_μB_per_formula_unit": 18.26, "formation_energy_with_spin_orbit_eV_per_atom": -0.298, "band_gap_with_spin_orbit_eV": 0.0, "states_at_fermi_level_with_spin_orbit_per_eV_per_atom": 0.32, "dimensions_of_bonding": 3, "is_polar": false, "nearest_neighbours_Å": {"Au–Au": 2.77, "Mn–Pd": 2.79}, "neighbours": {"Mn1": "4 Pd at 2.79 Å and 8 Au at 2.87 Å [cuboctahedron]", "Mn2": "4 Pd at 2.79 Å and 8 Au at 2.85 Å [cuboctahedron]", "Mn3": "2 Pd at 2.79 Å and 8 Au at 2.81 Å", "Pd1": "4 Mn at 2.79 Å and 8 Au at 2.82 Å [cuboctahedron]", "Pd2": "4 Mn at 2.79 Å and 8 Au at 2.86 Å [cuboctahedron]", "Au": "4 Au (2 at 2.77 and 2 at 2.82 Å), 4 Mn (2 at 2.81, 1 at 2.85 and 1 at 2.87 Å) and 3 Pd (1 at 2.82 and 2 at 2.86 Å)"}, "shortest_distances_of_other_pairs_Å": {"Mn–Mn": 3.95, "Pd–Pd": 3.95}, "lowest_mixture_of_other_formulas": [{"formula": "MnPdAu2", "space_group": "I-4m2", "share_of_atoms": 0.8, "formation_energy_eV_per_atom": -0.345, "structure_is_from": "OQMD"}, {"formula": "MnAu2", "space_group": "I4/mmm", "share_of_atoms": 0.2, "formation_energy_eV_per_atom": -0.299, "structure_is_from": "the Materials Project"}], "energy_above_that_mixture_meV_per_atom": 52}, "structure": {"cell": {"a": 5.589, "c": 8.127}, "sites": [["Mn", "1a", 0, 0, 0], ["Mn", "1c", 0.5, 0.5, 0], ["Mn", "2e", 0, 0.5, 0.5], ["Pd", "1b", 0, 0, 0.5], ["Pd", "2f", 0, 0.5, 0], ["Au", "8r", 0.2525, 0.2525, 0.2542]], "relaxed_in": "r²SCAN", "before_relaxation": {"source": "a calculated one from the Alexandria database", "space_group": "Pm-3m", "cell": {"a": 6.37}, "sites": [["Mn", "1a", 0, 0, 0], ["Mn", "3c", 0, 0.5, 0.5], ["Pd", "3d", 0.5, 0, 0], ["Au", "8g", 0.2619, 0.2619, 0.2619]]}}, "notes_on_the_results": {"notes": ["The crystal's relaxation moved far from the starting structure.", "The crystal's relaxation began in space group Pm-3m with 15 atoms in the primitive cell, and didn't keep that symmetry.", "The magnetic order is undecided, since an order that lay near or below parallel spins in rougher runs has no final run on this structure."]}, "run_times": {"relaxation_and_ground_state": ["The learned potential PET-OMat, first guess at the structure, which DFT may not use (15 atoms): 11 s on 4 vCPUs (AMD EPYC).", "Our DFT code, r²SCAN single point, 8 runs (15 atoms, spin-polarised): from 18 s (54 k-points) to 57 s (128 k-points, light settings) on 4 vCPUs (Intel Xeon), summing to 5.0 min.", "Our DFT code, r²SCAN single point, 6 runs (spin-polarised): from 10 s (15 atoms, 128 k-points, light settings) to 37 s (15 atoms, 360 k-points) on 16 vCPUs, summing to 2.3 min.", "Our DFT code, r²SCAN relaxation, 7 runs (15 atoms, spin-polarised): from 9 s (150 k-points, 4 steps) to 60 s (256 k-points, 10 steps) on 16 vCPUs, summing to 4.0 min.", "Our DFT code, r²SCAN single point with band energies (15 atoms, 360 k-points, bands at 108 k-points, spin-polarised): 78 s on 16 vCPUs (Intel Xeon).", "Our DFT code, r²SCAN single point with density of states (15 atoms, 72 k-points, 576-point k-mesh for the density of states, spin-polarised): 22 s on 16 vCPUs (Intel Xeon).", "Our DFT code, r²SCAN+SOC single point with density of states (15 atoms, 72 k-points, 576-point k-mesh for the density of states): 1.7 min on 16 vCPUs (Intel Xeon).", "Together these used 2.9 vCPU-hours."]}}